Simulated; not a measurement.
{"formula": "BaAu2P4", "space_group": "Fddd", "property": "barrier to an ion's migration", "of": {"ion": "Ba", "charge": 2, "mechanism": "interstitial", "path": "the easiest"}, "method": {"name": "a search for hops in the learned potential PET-MAD, which gave no path to be calculated in r²SCAN", "program": "UPET 0.3.1 and ASE 3.30", "known_error": "For insulators' own interstitials we have compared only four barriers with measurements, and plain r²SCAN was 0.2 to 0.4 eV too low for F in three fluorites, and 0.06 for Ag in AgBr."}, "notes": ["Within one search, any second potential only recalculates the energies, with no atom moved, and its figures aren't given here.", "The values leave out spin–orbit coupling."], "caution": "The crystal's structure or ground state is in some doubt; see the notes after the results.", "values": {"barrier_eV": null}, "structure": {"origin_choice": 2, "cell": {"a": 6.456, "b": 9.061, "c": 22.313}, "sites": [["Ba", "8a", 0.125, 0.125, 0.125], ["Au", "16g", 0.125, 0.125, 0.2892], ["P", "32h", 0.0638, 0.0116, 0.546]], "relaxed_in": "r²SCAN", "starting_structure": "a measured one from the Crystallography Open Database"}, "ground_state": {"method": "r²SCAN", "program": "dft", "energy_above_hull_meV_per_atom": 0, "magnetic_order": "none"}, "notes_on_the_results": {"notes": ["No barrier is given, since in the learned potential PET-MAD the atoms round the interstitial rearrange too far for it to be followed from site to site. That rests on structures that the potential relaxed and DFT didn't.", "The remaining notes are on the crystal's structure and ground state.", "In r²SCAN, a gap as narrow as this crystal's is often half the real one, or less."]}, "run_times": {"this_property": ["The learned potential PET-MAD, relaxations and nudged elastic bands for an interstitial's hops, unfinished (113 atoms): 81 s on 16 vCPUs (AMD EPYC)."]}}